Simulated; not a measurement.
{"formula": "Ag3As", "space_group": "I4/mmm", "property": "electric field gradients and quadrupole couplings", "method": {"name": "r²SCAN", "program": "dft", "known_error": "In our tests on 74 crystals, 83 quadrupole couplings of various elements lay typically 10% from the measured ones, and within 25% four times in five, though small ones can be far off."}, "notes": ["The gradients are for atoms at rest. Vzz is the tensor's principal value of largest size. A coupling is the size of eQVzz/h, for the isotope's tabulated quadrupole moment Q (Stone, IAEA, INDC(NDS)-0833, 2021). A site's number counts its element's sites in the structure's order."], "caution": "Some of these results are doubtful; see the notes after them.", "structure": {"cell": {"a": 4.138, "c": 8.323}, "sites": [["Ag", "2a", 0, 0, 0], ["Ag", "4d", 0, 0.5, 0.25], ["As", "2b", 0, 0, 0.5]], "relaxed_in": "r²SCAN", "starting_structure": "a calculated one from the Alexandria database"}, "values": {"sites": {"Ag1": {"Vzz_1e21_V_per_m2": 3.06, "asymmetry": 0.0}, "Ag2": {"Vzz_1e21_V_per_m2": -1.2, "asymmetry": 0.0}, "As": {"Vzz_1e21_V_per_m2": 3.17, "asymmetry": 0.0, "Vzz_axis": "along c", "isotope": "75As", "quadrupole_coupling_size_MHz": 23.8, "highest_NQR_line_MHz": 11.9}}}, "ground_state": {"method": "r²SCAN", "program": "dft", "energy_above_hull_meV_per_atom": 102, "magnetic_order": "none"}, "notes_on_the_results": {"notes": ["By Löwdin's projections, As's p orbital along the axis of Vzz holds 1.32 electrons, and the two across it 1.34 each on average. These counts move charge from anions to cations, so they compare only between sites with like neighbours, and to about 0.03 electron. In our tests an imbalance of under 0.2 electron followed the gradient poorly.", "At Ag1 and Ag2, a coarser mesh of k-points may change the gradient by up to a quarter, or by 0.04 × 10²¹ V/m² where it is small.", "The remaining notes are on the crystal's structure and ground state.", "Another structure of this formula, one built by analogy with a form of Ag₃Sb, in space group Pmmn, lies 16 meV per atom below the crystal."]}, "run_times": {"this_property": ["r²SCAN single point with electric field gradients (4 atoms, 16,000 k-points): 44 s on 16 vCPUs (Intel Xeon).", "r²SCAN single point with electric field gradients (4 atoms, 5,488 k-points): 23 s on 4 vCPUs (Intel Xeon).", "r²SCAN single point (4 atoms, 3,200 k-points): 21 s on 4 vCPUs (Intel Xeon).", "Together these used 15 vCPU-minutes."]}}